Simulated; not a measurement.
{"series": "Ions by the loss of CO from MCp(CO), in the gas", "what_changes": "the central atom, M", "about": "These values are gathered from the members' own records, and the series may have further members that aren't given here. A pair of members is compared in the methods that have both. The methods disagree on it if two put it in opposite orders, each by more than any stated margin, and it's otherwise too close to tell if one is within that margin. Signs are counted likewise. A percentage is null where the mean size is within the margin. Agreement between methods doesn't show that they're right.", "quantities": [{"quantity": "the threshold at 0 K of dissociative ionisation, in eV", "methods_and_checks": ["A threshold is the least energy that an electron has to bring for the parts at rest, with no barrier or resonance calculated, and a negative one means that the step gives out energy. Single points in PySCF, in a triple-zeta basis with diffuse functions (quadruple zeta for CCSD(T)), on ωB97X-D3(BJ) structures, with a shared spin–orbit shift and, unless the value is vertical, zero-point energy. A member may never have been made. Each ion has the lowest form that any start reached. Other isomers weren't searched for, and may lie lower. The check that follows covers only the members that are marked as within it. On 16 measured thresholds of dissociative ionisation (of halomethanes, three hydrides and three carbonyls), ωB97M-V is off by a mean of 0.25 eV (2.1%), which passes the limit of 3% that was set beforehand, as do its trends."], "members": [{"member": "e⁻ + MoCp(CO) → MoCp⁺ + CO + 2 e⁻", "note": "The sextet of MoCp(CO) lies too close to its doublet to be sure of its spin. In the reference determinant of B2GP-PLYP-D3(BJ), MoCp(CO) is a mixture of spins (⟨S²⟩ is 0.91, against 0.75 for a pure doublet), which makes B2GP-PLYP-D3(BJ) less sure.", "ωB97M-V": 7.79, "PBE0-D3(BJ)": 8.14, "r²SCAN-D4": 8.32, "B2GP-PLYP-D3(BJ)": 8.15, "CCSD(T)": 8.04}, {"member": "e⁻ + WCp(CO) → WCp⁺ + CO + 2 e⁻", "note": "The methods disagree on the spin of WCp(CO): the doublet is lower in B2GP-PLYP-D3(BJ), by up to 0.29 eV. The relaxed WCp(CO) is taken as the sextet in every method. The methods disagree on the spin of WCp⁺: the triplet is lower in B2GP-PLYP-D3(BJ), by up to 0.04 eV. The relaxed WCp⁺ is taken as the quintet in every method.", "ωB97M-V": 8.51, "PBE0-D3(BJ)": 8.79, "r²SCAN-D4": 8.92, "B2GP-PLYP-D3(BJ)": 8.58, "CCSD(T)": 8.51}, {"member": "e⁻ + FeCp(CO) → FeCp⁺ + CO + 2 e⁻", "note": "CCSD(T) is unsure, since its triples move it by 0.67 eV for this value. In the reference determinant of B2GP-PLYP-D3(BJ), FeCp(CO) is a mixture of spins (⟨S²⟩ is 4.20, against 3.75 for a pure quartet), which makes B2GP-PLYP-D3(BJ) less sure.", "ωB97M-V": 8.18, "PBE0-D3(BJ)": 8.43, "r²SCAN-D4": 8.97, "B2GP-PLYP-D3(BJ)": 8.17, "CCSD(T)": 8.49}, {"member": "e⁻ + RuCp(CO) → RuCp⁺ + CO + 2 e⁻", "ωB97M-V": 7.88, "PBE0-D3(BJ)": 8.24, "r²SCAN-D4": 8.54, "B2GP-PLYP-D3(BJ)": 8.08, "CCSD(T)": 7.99}, {"member": "e⁻ + CoCp(CO) → CoCp⁺ + CO + 2 e⁻", "note": "ωB97M-V is 0.42 eV from CCSD(T) for this value, so the main value is unsure. CCSD(T) is unsure, since its triples move it by 0.70 eV for this value.", "ωB97M-V": 8.48, "PBE0-D3(BJ)": 8.74, "r²SCAN-D4": 9.32, "B2GP-PLYP-D3(BJ)": 9.15, "CCSD(T)": 8.9}, {"member": "e⁻ + RhCp(CO) → RhCp⁺ + CO + 2 e⁻", "note": "The methods disagree on the spin of RhCp(CO): the triplet is lower in r²SCAN-D4, by up to 0.03 eV. The relaxed RhCp(CO) is taken as the singlet in every method.", "ωB97M-V": 8.26, "PBE0-D3(BJ)": 8.56, "r²SCAN-D4": 8.81, "B2GP-PLYP-D3(BJ)": 8.71, "CCSD(T)": 8.5}, {"member": "e⁻ + IrCp(CO) → IrCp⁺ + CO + 2 e⁻", "note": "The singlet of IrCp(CO) lies too close to its triplet to be sure of its spin.", "ωB97M-V": 9.15, "PBE0-D3(BJ)": 9.56, "r²SCAN-D4": 9.91, "B2GP-PLYP-D3(BJ)": 9.44, "CCSD(T)": 9.29}, {"member": "e⁻ + CuCp(CO) → CuCp⁺ + CO + 2 e⁻", "note": "ωB97M-V is 0.44 eV from CCSD(T) for this value, so the main value is unsure.", "ωB97M-V": 9.28, "PBE0-D3(BJ)": 9.52, "r²SCAN-D4": 9.96, "B2GP-PLYP-D3(BJ)": 9.79, "CCSD(T)": 9.72}], "agreement": {"margin": 0.05, "all methods": {"on_each_member's_sign": {"agree": 8, "disagree": 0}, "on_each_pair's_order": {"agree": 21, "disagree": 3, "too_close_to_tell": 4}}, "PBE0-D3(BJ) against ωB97M-V": {"on_each_member's_sign": {"agree": 8, "disagree": 0}, "on_each_pair's_order": {"agree": 26, "disagree": 0, "too_close_to_tell": 2}, "mean_difference": 0.306, "mean_absolute_difference_as_percent_of_the_mean_size": 3.6, "mean_absolute_difference_in_changes_between_members_as_percent_of_their_mean_size": 11.3}, "r²SCAN-D4 against ωB97M-V": {"on_each_member's_sign": {"agree": 8, "disagree": 0}, "on_each_pair's_order": {"agree": 24, "disagree": 1, "too_close_to_tell": 3}, "mean_difference": 0.653, "mean_absolute_difference_as_percent_of_the_mean_size": 7.7, "mean_absolute_difference_in_changes_between_members_as_percent_of_their_mean_size": 27.6}, "B2GP-PLYP-D3(BJ) against ωB97M-V": {"on_each_member's_sign": {"agree": 8, "disagree": 0}, "on_each_pair's_order": {"agree": 24, "disagree": 2, "too_close_to_tell": 2}, "mean_difference": 0.318, "mean_absolute_difference_as_percent_of_the_mean_size": 3.8, "mean_absolute_difference_in_changes_between_members_as_percent_of_their_mean_size": 43.2}, "CCSD(T) against ωB97M-V": {"on_each_member's_sign": {"agree": 8, "disagree": 0}, "on_each_pair's_order": {"agree": 23, "disagree": 0, "too_close_to_tell": 5}, "mean_difference": 0.239, "mean_absolute_difference_as_percent_of_the_mean_size": 2.8, "mean_absolute_difference_in_changes_between_members_as_percent_of_their_mean_size": 28.6}}}, {"quantity": "the threshold at 0 K of dissociative attachment, with the electron on what remains, in eV", "methods_and_checks": ["A threshold is the least energy that an electron has to bring for the parts at rest, with no barrier or resonance calculated, and a negative one means that the step gives out energy. Single points in PySCF, in a triple-zeta basis with diffuse functions (quadruple zeta for CCSD(T)), on ωB97X-D3(BJ) structures, with a shared spin–orbit shift and, unless the value is vertical, zero-point energy. A member may never have been made. Each ion has the lowest form that any start reached. Other isomers weren't searched for, and may lie lower. Thresholds of attachment aren't checked against measurements."], "members": [{"member": "e⁻ + MoCp(CO) → MoCp⁻ + CO", "note": "CCSD(T) is unsure, since its triples move it by 0.67 eV for this value. The sextet of MoCp(CO) lies too close to its doublet to be sure of its spin. Its own record has more doubts.", "ωB97M-V": 1.09, "PBE0-D3(BJ)": 1.38, "r²SCAN-D4": 1.33, "B2GP-PLYP-D3(BJ)": 1.57, "CCSD(T)": 1.16}, {"member": "e⁻ + WCp(CO) → WCp⁻ + CO", "note": "The methods disagree on the spin of WCp(CO): the doublet is lower in B2GP-PLYP-D3(BJ), by up to 0.29 eV. The relaxed WCp(CO) is taken as the sextet in every method. The methods disagree on the spin of WCp⁻: the singlet is lower in B2GP-PLYP-D3(BJ), by up to 0.04 eV. The relaxed WCp⁻ is taken as the triplet in every method. Its own record has more doubts.", "ωB97M-V": 1.52, "PBE0-D3(BJ)": 1.89, "r²SCAN-D4": 1.91, "B2GP-PLYP-D3(BJ)": 1.56, "CCSD(T)": 1.17}, {"member": "e⁻ + FeCp(CO) → FeCp⁻ + CO", "note": "In the reference determinant of B2GP-PLYP-D3(BJ), FeCp(CO) is a mixture of spins (⟨S²⟩ is 4.20, against 3.75 for a pure quartet), which makes B2GP-PLYP-D3(BJ) less sure.", "ωB97M-V": 0.82, "PBE0-D3(BJ)": 1.17, "r²SCAN-D4": 1.48, "B2GP-PLYP-D3(BJ)": 0.84, "CCSD(T)": 0.99}, {"member": "e⁻ + RuCp(CO) → RuCp⁻ + CO", "note": "The methods disagree on the spin of RuCp⁻: in CCSD(T) the triplet, at the neutral's structure, is 0.06 eV below the relaxed quintet that is given, in electronic energy. The methods disagree on the spin of RuCp⁻: the triplet is lower in B2GP-PLYP-D3(BJ), by up to 0.09 eV. The relaxed RuCp⁻ is taken as the quintet in every method.", "ωB97M-V": 1.67, "PBE0-D3(BJ)": 1.96, "r²SCAN-D4": 2.1, "B2GP-PLYP-D3(BJ)": 2.09, "CCSD(T)": 1.79}, {"member": "e⁻ + CoCp(CO) → CoCp⁻ + CO", "note": "CoCp⁻ keeps 1 imaginary mode, of up to 175i cm⁻¹, which pushing the atoms that way didn't remove.", "ωB97M-V": 1.09, "PBE0-D3(BJ)": 1.29, "r²SCAN-D4": 1.6, "B2GP-PLYP-D3(BJ)": 1.31, "CCSD(T)": 1.25}, {"member": "e⁻ + RhCp(CO) → RhCp⁻ + CO", "note": "The methods disagree on the spin of RhCp(CO): the triplet is lower in r²SCAN-D4, by up to 0.03 eV. The relaxed RhCp(CO) is taken as the singlet in every method.", "ωB97M-V": 1.19, "PBE0-D3(BJ)": 1.39, "r²SCAN-D4": 1.54, "B2GP-PLYP-D3(BJ)": 1.66, "CCSD(T)": 1.29}, {"member": "e⁻ + IrCp(CO) → IrCp⁻ + CO", "note": "The singlet of IrCp(CO) lies too close to its triplet to be sure of its spin.", "ωB97M-V": 1.67, "PBE0-D3(BJ)": 2.01, "r²SCAN-D4": 2.11, "B2GP-PLYP-D3(BJ)": 1.95, "CCSD(T)": 1.6}, {"member": "e⁻ + CuCp(CO) → CuCp⁻ + CO", "note": "CuCp⁻ keeps 1 imaginary mode, of up to 67i cm⁻¹, which pushing the atoms that way didn't remove.", "ωB97M-V": 1.04, "PBE0-D3(BJ)": 1.21, "r²SCAN-D4": 1.55, "B2GP-PLYP-D3(BJ)": 1.4, "CCSD(T)": 1.33}], "agreement": {"margin": 0.05, "all methods": {"on_each_member's_sign": {"agree": 8, "disagree": 0}, "on_each_pair's_order": {"agree": 15, "disagree": 8, "too_close_to_tell": 5}}, "PBE0-D3(BJ) against ωB97M-V": {"on_each_member's_sign": {"agree": 8, "disagree": 0}, "on_each_pair's_order": {"agree": 22, "disagree": 0, "too_close_to_tell": 6}, "mean_difference": 0.276, "mean_absolute_difference_as_percent_of_the_mean_size": 21.9, "mean_absolute_difference_in_changes_between_members_as_percent_of_their_mean_size": 24.5}, "r²SCAN-D4 against ωB97M-V": {"on_each_member's_sign": {"agree": 8, "disagree": 0}, "on_each_pair's_order": {"agree": 21, "disagree": 2, "too_close_to_tell": 5}, "mean_difference": 0.441, "mean_absolute_difference_as_percent_of_the_mean_size": 35.0, "mean_absolute_difference_in_changes_between_members_as_percent_of_their_mean_size": 39.2}, "B2GP-PLYP-D3(BJ) against ωB97M-V": {"on_each_member's_sign": {"agree": 8, "disagree": 0}, "on_each_pair's_order": {"agree": 22, "disagree": 1, "too_close_to_tell": 5}, "mean_difference": 0.286, "mean_absolute_difference_as_percent_of_the_mean_size": 22.7, "mean_absolute_difference_in_changes_between_members_as_percent_of_their_mean_size": 57.7}, "CCSD(T) against ωB97M-V": {"on_each_member's_sign": {"agree": 8, "disagree": 0}, "on_each_pair's_order": {"agree": 18, "disagree": 3, "too_close_to_tell": 7}, "mean_difference": 0.0613, "mean_absolute_difference_as_percent_of_the_mean_size": 13.2, "mean_absolute_difference_in_changes_between_members_as_percent_of_their_mean_size": 56.9}}}]}